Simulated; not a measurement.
{"formula": "Hf4O", "space_group": "Cmce", "property": "Bader charges", "method": {"name": "r²SCAN, with Bader's analysis of the density", "program": "our DFT code", "known_error": "In our tests on over 100 crystals, our DFT code's and VASP's mean charges of an element differed by 0.01 e in the median, and by about 0.3 e at most, in perchlorates, where our DFT code's match a calculation with all the electrons."}, "notes": ["Sites are numbered by element in the order of the structure's list, and are given only where an element's atoms differ by 0.05 e or more.", "A Bader charge is not an oxidation state: in a salt it's usually smaller, and in an alloy it also counts how the atoms share the space.", "Our own script averages the atoms' charges, and gives any maximum of the density on a bond between two like atoms of a non-metal or metalloid to those atoms.", "Electrons between the atoms, as in an electride, count as an atom's unless the density has a maximum there.", "The values leave out spin–orbit coupling."], "values": {"mean_charges_e": {"Hf": 0.38, "O": -1.51}, "charges_of_unlike_sites_e": {"Hf1": 0.6, "Hf2": 0.16}, "mean_basin_volumes_Å3": {"Hf": 20.3, "O": 9.9}}, "structure": {"cell": {"a": 6.432, "b": 11.178, "c": 5.075}, "sites": [["Hf", "8e", 0.25, 0.0806, 0.25], ["Hf", "8f", 0, 0.1674, 0.7457], ["O", "4a", 0, 0, 0]], "relaxed_in": "r²SCAN", "starting_structure": "a calculated one from the Alexandria database"}, "ground_state": {"method": "r²SCAN", "program": "our DFT code", "energy_above_hull_meV_per_atom": 8, "magnetic_order": "none"}, "notes_on_the_results": {"notes": ["The remaining notes are on the crystal's structure and ground state.", "Another structure of this formula, one built by analogy with a form of Zr₄O, in space group R-3, lies 5 meV per atom below the crystal."]}, "run_times": {"this_property": ["Our DFT code, r²SCAN single point with Bader charges (10 atoms, 504 k-points): 74 s on 4 vCPUs (AMD EPYC)."]}}